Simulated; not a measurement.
{"formula": "MgRh2Sn2", "space_group": "P4/mbm", "property": "band gap", "method": {"name": "HSE06, without phonons or spin–orbit coupling", "program": "dft", "known_error": "In our tests HSE06 closed several narrow gaps, of up to 0.3 eV, and an optical one of 0.75 eV. A zero can also be false where the real crystal has a lower symmetry."}, "values": {"band_gap_eV": 0.0, "band_gap_with_spin_orbit_eV": null}, "structure": {"cell": {"a": 7.231, "c": 3.44}, "sites": [["Mg", "2a", 0, 0, 0], ["Rh", "4g", 0.1445, 0.6445, 0], ["Sn", "4h", 0.3467, 0.8467, 0.5]], "relaxed_in": "r²SCAN", "starting_structure": "a calculated one from the Alexandria database"}, "ground_state": {"method": "r²SCAN", "program": "dft", "energy_above_hull_meV_per_atom": 93, "band_gap_eV": 0.0, "band_gap_with_spin_orbit_eV": 0.0, "magnetic_order": "none"}, "notes_on_the_results": {"notes": ["HSE06 with spin–orbit coupling wasn't run, since so plain a metal would have no gap with it either."]}, "run_times": {"this_property": ["HSE06 single point with band energies (10 atoms, 108 k-points, bands at 5 k-points): 41 s on 16 vCPUs (Intel Xeon)."]}}